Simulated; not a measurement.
{"formula": "Ba2Mg17", "space_group": "R-3m", "property": "surface energy and work function", "of": {"face": "(1 0 -1 1)", "terminations": ["Mg, with BaMg2 at 1.24 Å beneath it as cut", "BaMg2, with 2 Mg at 0.41 Å beneath it as cut"]}, "method": {"name": "r²SCAN on a slab", "program": "dft", "known_error": "In our r²SCAN tests, work functions were 0.2 eV too low on average and up to 0.7 (37 faces of 16 crystals), and five elements' mean surface energies within 21% of measurement; compounds' are untested."}, "notes": ["The surface stress is rough: in our test on one face of a metal, it went from 0.8 to 1.9 N/m with the mesh and the thickness.", "The cut breaks 17.2 Ba–Mg (3.78 to 4.10 Å) and 17.2 Mg–Mg (3.04 to 3.25 Å) bonds per nm², for the two new faces together.", "The slab's two sides differ, so its energy and stress are their means, and any pair of numbers is in the order of the terminations.", "The slab is bare and stoichiometric. A learned potential (PET-OMat) chose its cut and starting positions, from which r²SCAN relaxed it, with its middle held. A reconstruction may have been missed, and no other thickness was tried."], "structure": {"cell": {"a": 10.623, "c": 15.527}, "sites": [["Ba", "6c", 0, 0, 0.3388], ["Mg", "6c", 0, 0, 0.0976], ["Mg", "9d", 0.5, 0, 0.5], ["Mg", "18f", 0.2916, 0, 0], ["Mg", "18h", 0.1661, 0.8339, 0.1798]], "relaxed_in": "r²SCAN", "starting_structure": "a calculated one from the Materials Project", "slab": {"atoms": 38, "thickness_A": 15.8, "surface_cell": {"a": 8.03, "b": 8.03, "gamma": 97.1}}}, "values": {"mean_surface_energy_J_per_m2": 0.66, "work_function_eV": [3.29, 3.08], "mean_tensile_surface_stress_averaged_over_directions_N_per_m": 0.1, "outer_atoms_move_out_from_slab_middle_A": [{"Mg": -0.19}, {"Ba": -0.04, "Mg": -0.15}]}, "ground_state": {"method": "r²SCAN", "program": "dft", "energy_above_hull_meV_per_atom": 0, "magnetic_order": "none"}, "notes_on_the_results": {"notes": ["Another cut of this face gives 0.66 J/m²."]}, "run_times": {"this_property": ["The learned potential PET-OMat, first guess at the structure, which DFT may not use (19 atoms): 12 s on 4 vCPUs (Intel Xeon).", "The learned potential PET-OMat, screening and relaxations of candidate slabs, 3 runs (at most 112 atoms): from 59 s (1 face) to 2.6 min (12 faces) on 16 vCPUs (AMD EPYC), summing to 4.9 min.", "r²SCAN relaxation in a fixed cell, 6 runs (cell with vacuum, 4 steps): from 29 s (38 atoms, 25 k-points) to 89 s (76 atoms, 15 k-points) on 16 vCPUs, summing to 5.4 min.", "r²SCAN single point, 10 runs: from 30 s (38 atoms, 42 k-points, cell with vacuum) to 2.5 min (76 atoms, 28 k-points, cell with vacuum) on 16 vCPUs, summing to 14 min.", "Together these used 6.4 vCPU-hours.", "These runs were for 6 cuts of its faces together."]}}